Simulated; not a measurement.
{"formula": "Ni3Co3Te8", "space_group": "R-3m", "property": "magnetic ground state among collinear orders", "method": {"name": "r²SCAN", "program": "dft", "known_error": "On metals of V to Ni other than oxides and halides in our tests, it told rightly whether a magnet has a net moment or is an antiferromagnet in 82 of 96, made strong magnets' net moments 14% too large on average, and gave moments to 13 of 22 that have no magnetic order. Its competing phases and elements may have used any of our builds. Put on one zero, their energies agreed within 0.13 meV per atom in nine of ten, but about one magnetic run in fifty ended in another state."}, "notes": ["The values leave out spin–orbit coupling."], "values": {"magnetic_order": "none", "kind_of_order_is_decided_in_this_method": true, "net_moment_μB_per_formula_unit": 0.0}, "structure": {"cell": {"a": 7.455, "c": 18.432}, "sites": [["Ni", "3a", 0, 0, 0], ["Ni", "6c", 0, 0, 0.3744], ["Co", "9d", 0.5, 0, 0.5], ["Te", "6c", 0, 0, 0.2409], ["Te", "18h", 0.1556, 0.8444, 0.0877]], "relaxed_in": "r²SCAN", "starting_structure": "a calculated one from the Alexandria database"}, "ground_state": {"method": "r²SCAN", "program": "dft", "energy_above_hull_meV_per_atom": 0}, "notes_on_the_results": {"notes": ["No lower state came from starting with parallel or opposed spins."]}}